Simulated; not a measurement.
{"formula": "Sc2NbRu3", "space_group": "Cmmm", "property": "plasma frequency and Fermi velocity", "method": {"name": "r²SCAN", "program": "The DFT code and BoltzTraP2 26.3.1", "known_error": "In our tests on 28 metals, its plasma frequencies missed the measured ones by 13% in the median and were mostly too high, most of all in the magnets Fe and FeSn, at 1.7 and 2.6 times the measured."}, "notes": ["BoltzTraP2 interpolated the bands from 342 irreducible k-points. The sums over the Fermi surface are at 300 K, without spin–orbit coupling. The plasma frequency is Drude's, unscreened. All electrons are taken to have one mean free path λ, which isn't calculated. Correlations that make electrons heavier are left out."], "caution": "The crystal's structure or ground state is in some doubt; see the notes after the results.", "values": {"plasma_frequency_eV": 5.25, "rms_fermi_velocity_1e5_m_per_s": 7.87, "resistivity_times_mean_free_path_1e-16_ohm_m2": 14.4, "lowest_plasma_frequency_eV": 4.66, "highest_plasma_frequency_eV": 5.77, "resistivity_times_mean_free_path_along_best_axis_1e-16_ohm_m2": 11.6, "resistivity_times_mean_free_path_along_worst_axis_1e-16_ohm_m2": 18.5}, "structure": {"cell": {"a": 4.526, "b": 13.469, "c": 3.172}, "sites": [["Sc", "4i", 0, 0.3319, 0], ["Nb", "2a", 0, 0, 0], ["Ru", "2c", 0.5, 0, 0.5], ["Ru", "4j", 0, 0.1587, 0.5]], "relaxed_in": "r²SCAN", "starting_structure": "a calculated one from the Alexandria database"}, "ground_state": {"method": "r²SCAN", "program": "dft", "energy_above_hull_meV_per_atom": 7, "magnetic_order": "none"}, "notes_on_the_results": {"notes": ["The plasma frequency is 5.77 eV along c, 5.27 along a and 4.66 along b, with a root mean square of 5.25. On their own k-mesh, these sums have 0.27 states per eV and atom at the Fermi level.", "The resistivity times λ is 11.6 × 10⁻¹⁶ Ω m² along c, 14.7 along a and 18.5 along b, with a harmonic mean of 14.4.", "The remaining notes are on the crystal's structure and ground state.", "The crystal lies 7 meV per atom above another structure of this formula, one built by analogy with a form of Sc₂NbOs₃, in space group Cmmm too but with its atoms arranged differently."]}, "run_times": {"this_property": ["r²SCAN single point with band energies, 2 runs (6 atoms, 432 k-points): 18 s (bands at 140 k-points) and 21 s (bands at 320 k-points) on 4 vCPUs (AMD EPYC).", "r²SCAN single point with band energies (6 atoms, 432 k-points, bands at 342 k-points): 16 s on 16 vCPUs (AMD EPYC).", "BoltzTraP2, band interpolation and Boltzmann transport, 2 runs (6 atoms, 6 bands): 14 s (140 irreducible k-points) and 16 s (342 irreducible k-points) on 4 vCPUs (AMD EPYC).", "Together these used 8.9 vCPU-minutes."]}}